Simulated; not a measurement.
{"formula": "Zr2V3Ru", "space_group": "R-3m", "property": "relaxed structure and formation energy", "method": {"name": "r²SCAN", "program": "dft", "known_error": "On magnetic metals in our tests, it missed measured formation enthalpies by 0.08 eV per atom and volumes by 2% on average. Its competing phases and elements may have used any of our builds. Put on one zero, their energies agreed within 0.13 meV per atom in nine of ten, but about one magnetic run in fifty ended in another state."}, "notes": ["A learned potential took the relaxation's first steps, and DFT finished it. No distortion of lower symmetry was looked for, except any that an order of spins or orbitals brings, so the crystal may be unstable against one.", "The hull is built from a list of measured and predicted phases of these elements, in the same method. Most of those were relaxed by a learned potential and then loosely by DFT, which in a few left the potential's cell as it was.", "In our tests the cohesive energies of 22 transition metals missed by 0.4 eV per atom on average, and a compound carries its elements' errors in proportion.", "The states at the Fermi level are averaged over about 0.1 eV.", "The formation energy is relative to ω-Zr (lower in r²SCAN than its usual form), bcc V and hcp Ru."], "caution": "Some of these results are doubtful; see the notes after them.", "structure": {"cell": {"a": 5.255, "c": 12.409}, "sites": [["Zr", "6c", 0, 0, 0.3746], ["V", "9d", 0.5, 0, 0.5], ["Ru", "3a", 0, 0, 0]], "relaxed_in": "r²SCAN", "before_relaxation": {"source": "a calculated one from the Alexandria database", "space_group": "R-3m", "cell": {"a": 5.25, "c": 12.557}, "sites": [["Zr", "6c", 0, 0, 0.3748], ["V", "9d", 0.5, 0, 0.5], ["Ru", "3a", 0, 0, 0]]}}, "values": {"formation_energy_eV_per_atom": -0.284, "energy_above_hull_meV_per_atom": 0, "cohesive_energy_eV_per_atom": 5.57, "band_gap_eV": 0.0, "states_at_fermi_level_per_eV_per_atom": 0.91, "unenhanced_sommerfeld_coefficient_mJ_per_K2_per_mol_of_atoms": 2.15, "density_g_per_cm3": 7.32, "volume_Å3_per_atom": 16.49, "magnetic_order": "ferrimagnetic", "kind_of_order_is_decided_in_this_method": false, "net_moment_μB_per_formula_unit": 0.09, "dimensions_of_bonding": 3, "is_polar": false, "nearest_neighbours_Å": {"V–Ru": 2.56, "Zr–V": 2.99}, "neighbours": {"Zr": "9 V (3 at 2.99 and 6 at 3.05 Å), 3 Ru at 3.08 Å and 4 Zr (1 at 3.11 and 3 at 3.20 Å)", "V": "2 Ru at 2.56 Å, 4 V at 2.63 Å and 6 Zr (2 at 2.99 and 4 at 3.05 Å) [icosahedron]", "Ru": "6 V at 2.56 Å and 6 Zr at 3.08 Å [icosahedron]"}, "lowest_mixture_of_other_formulas": [{"formula": "V7Ru", "space_group": "I4/mmm", "share_of_atoms": 0.571, "formation_energy_eV_per_atom": -0.198, "structure_is_from": "Alexandria"}, {"formula": "Zr", "share_of_atoms": 0.238}, {"formula": "ZrRu", "space_group": "Pm-3m", "share_of_atoms": 0.191, "formation_energy_eV_per_atom": -0.72, "structure_is_from": "the Materials Project"}], "energy_above_that_mixture_meV_per_atom": -34}, "notes_on_the_results": {"notes": ["Another structure of this formula, one from the Materials Project in space group P6_3/mmc, lies 12 meV per atom above the crystal.", "The relaxed crystal is itself among the listed phases, one built by analogy with a form of Zr₂V₃Fe.", "The magnetic order is undecided, since the lowest states are too close to rank with confidence. DFT often gives a metal weak moments that the real one lacks, so this one's may not be real."]}, "run_times": {"relaxation_and_ground_state": ["The learned potential PET-OMat, first guess at the structure, which DFT may not use (6 atoms): 8 s on 4 vCPUs (AMD EPYC).", "r²SCAN single point, 9 runs: from 8 s (6 atoms, 7×7×7 k-mesh, light settings) to 42 s (6 atoms, 7×7×7 k-mesh, spin-polarised, light settings) on 4 vCPUs (Intel Xeon), summing to 2.9 min.", "r²SCAN single point, 3 runs (spin-polarised): from 32 s (6 atoms, 1,024 k-points) to 89 s (12 atoms, 216 k-points, light settings) on 16 vCPUs (Intel Xeon), summing to 2.8 min.", "r²SCAN relaxation (6 atoms, 432 k-points, 5 steps): 18 s on 4 vCPUs (Intel Xeon).", "r²SCAN relaxation, 2 runs (6 atoms, spin-polarised, 5 steps): 21 s (432 k-points) and 42 s (1,024 k-points) on 16 vCPUs (Intel Xeon).", "r²SCAN single point, 2 runs (12 atoms, 200 k-points, spin-polarised, light settings): 52 to 71 s each on 16 vCPUs (Intel Xeon).", "r²SCAN single point with band energies (6 atoms, 1,024 k-points, bands at 629 k-points, spin-polarised): 18 s on 16 vCPUs (AMD EPYC).", "Together these used 1.9 vCPU-hours."]}}